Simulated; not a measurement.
{"formula": "BaGeSi3O9", "space_group": "P-6c2", "property": "lattice thermal conductivity", "of": {"temperature_K": 300}, "method": {"name": "the phonons' Boltzmann equation with three-phonon, four-phonon and isotope scattering, and wave-like tunnelling between branches, on forces from r²SCAN", "program": "The DFT code, phono3py 4.13 and FourPhonon 1.3, with our own scripts for the force constants", "known_error": "In our test of r²SCAN near 300 K on 44 crystals that are bonded in three dimensions, it lay typically 13% above single crystals' measured values and 50% above polycrystals', and one in ten was off by a factor of 2."}, "notes": ["The crystal is taken as perfectly ordered, and any mixing of its elements on one kind of site, as in a solid solution, would usually lower the conductivity, and greatly if their masses differ widely.", "The conductivity is a mean over directions, for the perfect lattice as it is at 0 K, whether or not that survives to this temperature.", "The force constants were fitted to the forces in 50 randomly displaced supercells, with Born charges found by perturbation theory with r²SCAN.", "The strongest bonds set the cubic forces' share, which says little of a loosely held atom.", "The carriers' medians are weighted by the heat that each mode carries, and that of the free path needn't be the product of the other two. These medians follow whichever modes still carry the heat, so more scattering can raise them.", "The carriers' speed along a direction is only its part that way, and the figures that name no direction are of the mean.", "Branches are counted from the lowest at each wavevector.", "The phonons' mesh has 245 wavevectors, and a listed mode's share of the heat is that of all its equivalent wavevectors together. The modes nearest Γ also stand for the longer waves that the mesh misses, so their shares, and those of the lowest frequencies, depend on the mesh.", "Tunnelling between branches is in the conductivity, and is left out of the shares of the heat and of the medians.", "The grains' walls are taken to scatter every phonon. The values by axis within one grain have the bulk crystal's tunnelling.", "An element's sites are numbered in the order in which the structure lists them.", "Wavevectors q are in the reciprocal axes of the conventional cell.", "The remaining notes are on the crystal's structure and ground state.", "The gap in r²SCAN is typically 20 to 30% too narrow, by our tests."], "structure": {"cell": {"a": 6.599, "c": 9.572}, "sites": [["Ba", "2a", 0, 0, 0], ["Ge", "2c", "1/3", "2/3", 0], ["Si", "6k", 0.4529, 0.039, 0.25], ["O", "6k", 0.4075, 0.2635, 0.25], ["O", "12l", 0.1013, 0.4281, 0.1097]], "relaxed_in": "r²SCAN", "starting_structure": "a calculated one from the Materials Cloud three-dimensional crystals database, as copied in the data set Massive Atomic Diversity"}, "values": {"conductivity_W_per_m_K": 4.3, "conductivity_by_axis_W_per_m_K": {"a": 3.2, "b": 3.2, "c": 6.6}, "isotopically_pure_conductivity_W_per_m_K": 4.4, "conductivity_in_100_nm_grains_W_per_m_K": 3.3, "conductivity_by_axis_within_one_100_nm_grain_W_per_m_K": {"a": 2.3, "b": 2.3, "c": 5.4}, "frequency_below_which_heat_is_carried_in_100_nm_grains_cm-1": {"50%": 116, "90%": 330}, "percent_of_heat_by_the_lowest_three_branches_in_100_nm_grains": 35, "lattice_thermal_diffusivity_mm2_per_s": 2.1, "isochoric_heat_capacity_MJ_per_m3_K": 2.08, "heat_carriers": {"median_free_path_nm": 13, "median_speed_km_per_s": 3.1, "median_lifetime_ps": 5.2, "percent_of_heat_capacity_that_carries_half_the_heat": 1.7}, "heat_carriers_along_the_best_direction": {"median_speed_km_per_s": 2.2, "median_lifetime_ps": 3.3, "percent_of_heat_capacity_that_carries_half_the_heat": 2.6}, "heat_carriers_along_the_worst_direction": {"median_speed_km_per_s": 2.1, "median_lifetime_ps": 11, "percent_of_heat_capacity_that_carries_half_the_heat": 0.25}, "frequency_below_which_heat_is_carried_cm-1": {"50%": 76, "90%": 321}, "percent_of_heat_by_frequency_cm-1": {"0 to 50": 30, "50 to 100": 28, "100 to 150": 13, "150 to 200": 9, "200 to 250": 4, "250 to 300": 2, "300 to 350": 7, "350 to 400": 2, "over 400": 4}, "percent_of_heat_by_branch": {"1": 19, "2": 20, "3": 11, "4": 1, "5": 1, "6": 2, "7 to 84": 46}, "modes_that_carry_the_most_heat": [{"branch": 3, "at": "q = (1/7, 0, 0)", "equivalent_wavevectors": 6, "frequency_cm-1": 60, "speed_km_per_s": 6.6, "lifetime_ps": 11, "percent_of_heat": 6.8}, {"branch": 2, "at": "q = (1/7, 0, 1/5)", "equivalent_wavevectors": 12, "frequency_cm-1": 44, "speed_km_per_s": 3.3, "lifetime_ps": 26, "percent_of_heat": 6.4}, {"branch": 1, "at": "q = (1/7, 0, 0)", "equivalent_wavevectors": 6, "frequency_cm-1": 32, "speed_km_per_s": 3.4, "lifetime_ps": 35, "percent_of_heat": 5.6}, {"branch": 2, "at": "q = (1/7, 0, 0)", "equivalent_wavevectors": 6, "frequency_cm-1": 34, "speed_km_per_s": 3.8, "lifetime_ps": 27, "percent_of_heat": 5.3}, {"branch": 1, "at": "q = (1/7, 0, 1/5)", "equivalent_wavevectors": 12, "frequency_cm-1": 42, "speed_km_per_s": 3.4, "lifetime_ps": 17, "percent_of_heat": 4.3}, {"branch": 2, "at": "q = (0, 0, 1/5)", "equivalent_wavevectors": 2, "frequency_cm-1": 28, "speed_km_per_s": 4.1, "lifetime_ps": 39, "percent_of_heat": 2.6}, {"branch": 1, "at": "q = (0, 0, 1/5)", "equivalent_wavevectors": 2, "frequency_cm-1": 28, "speed_km_per_s": 4.1, "lifetime_ps": 39, "percent_of_heat": 2.6}, {"branch": 3, "at": "q = (0, 0, 1/5)", "equivalent_wavevectors": 2, "frequency_cm-1": 52, "speed_km_per_s": 5.9, "lifetime_ps": 16, "percent_of_heat": 2.2}], "heat_capacity_weighted_anharmonic_linewidth_percent_of_frequency": 1.5, "cubic_forces_at_classical_thermal_displacements_percent_of_harmonic": 13, "four_phonon_percent_of_heat_carrying_phonons_scattering": 8, "tunnelling_percent_of_conductivity": 11}, "ground_state": {"method": "r²SCAN", "program": "dft", "energy_above_hull_meV_per_atom": 0, "magnetic_order": "none"}, "notes_on_the_results": {"notes": ["The conductivity would be 9% higher without four-phonon scattering, and 1% higher in the relaxation-time approximation.", "Our own correction for the longest sound waves, which phono3py's mesh samples poorly, gives 13% of the conductivity.", "Tunnelling isn't calculated again for the mean values without four-phonon scattering, with one isotope of each element and in grains, but is held at 0.48 W/(m K).", "By the fitted force constants, the lowest optical mode at Γ is 70 cm⁻¹, moving the atoms mostly along c, with 68% of its kinetic energy on Ba and 15% on O; and the lowest mode of the waves that double the cell, at M, is 32 cm⁻¹, moving the atoms mostly along c, with 74% of its kinetic energy on Ba and 23% on O (20% on O2). Under 40 cm⁻¹ the fit can be off by tens of cm⁻¹, and can hide a weak instability.", "A separate calculation of its harmonic spectrum, by frozen waves, found no imaginary mode at its own wavevectors."]}, "run_times": {"this_property": ["Drawing of randomly displaced supercells: 3 s on 4 vCPUs (AMD EPYC).", "r²SCAN single point, 44 runs: from 25 s (112 atoms, 4 k-points) to 3.5 min (140 atoms, 6 k-points) on 4 vCPUs, summing to 46 min.", "r²SCAN single point, 9 runs: from 11 s (84 atoms, 4 k-points) to 28 s (140 atoms, 4 k-points) on 16 vCPUs (AMD EPYC), summing to 2.7 min.", "r²SCAN single point (140 atoms, 4 k-points): 3 s on one H100 GPU.", "r²SCAN DFPT permittivity and Born charges with their ground state (28 atoms, 48 k-points, further k-points of its own for the field's response): 97 s on 4 vCPUs (Intel Xeon Platinum 8488C).", "phono3py and FourPhonon, phonon Boltzmann transport with three-phonon scattering and randomly sampled four-phonon processes, after a fit of force constants to given forces (28 atoms, 245 three-phonon q-points): 3.0 min on 16 vCPUs (Intel Xeon).", "Together these used 4.7 vCPU-hours and 3 s of an H100."]}}